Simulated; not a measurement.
{"formula": "Mn4SiO7", "space_group": "P6_3", "property": "band gap and magnetic moments under pressure", "method": {"name": "r²SCAN+U (U = 1.7 eV on Mn), from cells of slightly less and more volume with the shape and atoms relaxed, at 0 K", "program": "dft", "known_error": "In our tests of r²SCAN on nine mostly stiff crystals without moments, the gap's dE/d ln V was on average 1.0 eV from the measured one and its dE/dP 7 meV per GPa, though a soft crystal's error per GPa can be many times that, and those tests say nothing of a magnet's slopes."}, "notes": ["The remaining notes are on the crystal's structure and ground state.", "In our tests on oxides, the gap in r²SCAN with a U missed measured ones by 0.5 eV on average, and was about as often too wide as too narrow.", "r²SCAN+U can choose the wrong magnetic order, or give one to a crystal that really has none."], "structure": {"cell": {"a": 8.024, "c": 4.876}, "sites": [["Mn", "2a", 0, 0, 0], ["Mn", "6c", 0.113, 0.4077, 0.4913], ["Si", "2b", "1/3", "2/3", 0.9261], ["O", "2b", "1/3", "2/3", 0.2594], ["O", "6c", 0.0505, 0.8461, 0.2506], ["O", "6c", 0.1296, 0.6244, 0.7867]], "relaxed_in": "r²SCAN+U (U = 1.7 eV on Mn)", "starting_structure": "a calculated one from the Materials Project"}, "values": {"gap_slope_with_pressure_meV_per_GPa": -27.5, "gap_slope_with_log_volume_eV": 3.5, "least_direct_gap_slope_with_log_volume_eV": 3.57, "log_moment_slope_with_log_volume": 0.12, "hydrostatic_bulk_modulus_GPa": 127}, "ground_state": {"method": "r²SCAN+U", "program": "dft", "energy_above_hull_meV_per_atom": 44, "band_gap_eV": 1.51, "magnetic_order": "antiferromagnetic"}, "notes_on_the_results": {"notes": ["With 2% less and more volume (steps of 0.02 in ln V), and the shape and atoms relaxed, in the same magnetic order, the pressure changes by +2.66 and −2.43 GPa, which is a bulk modulus of 127 GPa. Each 1% of volume changes a by 0.40% and c by 0.20%.", "The r²SCAN+U gap changes by −70 meV when squeezed and by +70 meV when stretched, so dE/d ln V is 3.50 eV and dE/dP is −27.5 meV per GPa.", "The least direct gap changes by −72 meV when squeezed and by +71 meV when stretched, so its dE/d ln V is 3.57 eV and its dE/dP is −28.1 meV per GPa.", "The integral of the spin density's size, which is 1.49 μB per atom, changes by −0.24% when squeezed and by +0.23% when stretched, so d ln m/d ln V is 0.12."]}, "run_times": {"this_property": ["r²SCAN+U relaxation in a fixed cell, 5 runs (24 atoms, 200 k-points, spin-polarised): from 35 s (2 steps) to 90 s (5 steps) on 16 vCPUs (AMD EPYC), summing to 5.1 min.", "r²SCAN+U single point with band energies, 3 runs (24 atoms, 200 k-points, bands at 26 k-points, spin-polarised): 29 to 30 s each on 16 vCPUs (AMD EPYC), summing to 88 s.", "Together these used 1.8 vCPU-hours."]}}